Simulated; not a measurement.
{"formula": "NaLiPuO3", "space_group": "P2_1/m", "property": "refractive index and optical absorption", "method": {"name": "r²SCAN by independent particles, moved to HSE06's gap, without excitons, local fields, phonons or spin–orbit coupling", "program": "dft", "known_error": "We have no test on magnets, and in our tests on 54 other crystals with direct gaps over 1.2 eV, it missed the refractive index measured below the gap by 3% on average."}, "notes": ["Spin–orbit coupling, which is left out, splits a partly filled f shell, and may change the gap and this spectrum markedly.", "The onsets share the error of HSE06's gap. We have no test on such magnets, and in our tests on four magnetic dioxides of actinides HSE06 missed the measured gap by 0.3 eV on average.", "Coordinates of k are in the reciprocal axes of the conventional cell.", "The remaining notes are on the crystal's structure and ground state.", "A partly filled 5f shell has several states in r²SCAN, and a calculation can end in one that is up to 0.1 eV per atom above the lowest, with another gap and another ranking of the magnetic orders.", "r²SCAN puts the filled 5f levels of plutonium too high and the empty ones too low, so the real gap may be much wider than r²SCAN's, as it was by 1.5 to 2 eV in our tests of three dioxides.", "r²SCAN can choose the wrong magnetic order, or give one to a crystal that really has none."], "caution": "Some of these results are doubtful; see the notes after them.", "structure": {"cell": {"a": 5.716, "b": 3.522, "c": 7.94, "beta": 96.03}, "sites": [["Na", "2e", 0.1035, 0.25, 0.1852], ["Li", "2e", 0.8191, 0.25, 0.4759], ["Pu", "2e", 0.3917, 0.25, 0.8116], ["O", "2e", 0.069, 0.25, 0.6594], ["O", "2e", 0.494, 0.25, 0.3209], ["O", "2e", 0.7166, 0.25, 0.013]], "relaxed_in": "r²SCAN", "starting_structure": "a calculated one from the Alexandria database"}, "values": {"refractive_index_at_long_wavelengths": 1.97, "electronic_permittivity": 3.87, "refractive_index_at_589_nm": 2.07, "refractive_index_at_589_nm_by_polarisation": {"at 29° from a": 1.83, "at 35° from c": 2.1, "along b": 2.25}, "birefringence_at_long_wavelengths": 0.307, "birefringence_at_589_nm": 0.426, "abbe_number": 8.3, "onset_of_direct_absorption_at_1_per_μm_eV": 2.83, "onset_above_band_gap_eV": 0.2, "onset_of_direct_absorption_at_10_per_μm_eV": 2.86, "direct_absorption_at_589_nm_per_μm": 0, "efficiency_of_an_ideal_solar_cell_0.5_μm_thick_by_direct_absorption_percent": 6.1}, "ground_state": {"method": "r²SCAN", "program": "dft", "energy_above_hull_meV_per_atom": 82, "magnetic_order": "ferromagnetic", "kind_of_order_is_decided_in_this_method": false}, "notes_on_the_results": {"notes": ["Every transition is moved up by 1.85 eV, which makes the least direct gap 2.83 eV, as in HSE06. The band gap in HSE06 is 2.63 eV, and without phonons nothing is absorbed between the two.", "The transition across r²SCAN's least direct gap, at the zone-boundary point k = (0, 0, 0.5), is forbidden or nearly so: its Kane energy 2|p|²/m is under 0.01 eV. No transition at that point up to 3.0 eV higher has a mean Kane energy of 1 eV. But absorption is strong just above that gap, so the transition across the least direct gap doesn't describe the edge.", "Some polarisation reaches 1 per μm at 2.83 eV, and at 2.98 eV all of them do, a spread of 0.15 eV. The first polarisation lies along b and the last at 9° from a, 90° apart.", "Up to 10 eV, the mean ε₂, smoothed by 0.1 eV, has peaks of 1.5 at 3.0 eV, 2.6 at 3.7 eV, 3.8 at 7.3 eV and 3.7 at 8.1 eV.", "Sunlight (AM1.5G) offers 4.7 mA/cm² above the band gap of 2.63 eV, of which a film 500 nm thick on a mirror, with no reflection at its front, absorbs 2.9 by direct transitions. With only the radiative loss of a perfect absorber with that gap, a film's efficiency would be 6.1%. That is as uncertain as the absorption near the edge.", "The shift exceeds the gap that it corrects, so the strength of the absorption near the edge is uncertain. Where that absorption is strong, the index is uncertain too, even at long wavelengths. In a magnet one shift for all transitions is crude, and those within an ion's own shell, which colour many such crystals, are missing. With Pu, spin–orbit coupling could lower the edge by anything from almost nothing to about 1.2 eV, and no value from this spectrum is corrected for that. If p, d or f levels of Pu form a band edge, spin–orbit coupling mixes them, which can brighten a weak or forbidden transition, though not one that parity forbids, and can shrink the spread between polarisations. r²SCAN misplaces the f levels of Pu, so the transitions from or to them are unreliable.", "The remaining notes are on the crystal's structure and ground state.", "The ground state's moments on plutonium are the spins alone, without the orbital moments that spin–orbit coupling brings. The real moments on plutonium, and their order, may be quite different, or they may vanish.", "The magnetic order is undecided, since the lowest states are too close to rank with confidence."]}, "run_times": {"this_property": ["HSE06 single point with band energies, 2 runs (12 atoms, 50 k-points, bands at 11 k-points, spin-polarised): 2.7 to 6.8 min each on 16 vCPUs.", "PBEsol+U single point, 2 runs (12 atoms, 18 k-points, spin-polarised): 3 to 5 s each on 4 vCPUs (AMD EPYC).", "PBEsol+U search for the lowest filling of the orbitals (12 atoms, 18 k-points, spin-polarised, light settings): 15 s on 4 vCPUs (AMD EPYC).", "r²SCAN single point with independent-particle optics, 2 runs (12 atoms, 288 k-points, spin-polarised): 27 s (1 k-point for the optics, 40 empty bands) and 2.7 min (60 empty bands, k·p interpolation between the k-points) on 16 vCPUs (AMD EPYC).", "Together these used 3.4 vCPU-hours."]}}